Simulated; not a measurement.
{"formula": "GaAl3N4", "space_group": "Cm", "property": "pair of antisites", "of": {"defect": "Al and Ga on each other's sites", "charge": 0}, "method": {"name": "r²SCAN supercell, relaxed in a fixed cell", "program": "dft", "known_error": "It wasn't checked against measurement; in seven tests a larger cell changed it by up to 0.34 eV, and may change it by more where the two atoms aren't neighbours or leave their sites."}, "notes": ["Two nearby atoms of unlike elements, from among Al and Ga, were exchanged in a supercell of 96 atoms that repeats every 10.8 Å, and all atoms were relaxed in the fixed cell.", "Only the neutral defect was calculated, though in a crystal with a gap a charged one may cost less.", "An element's sites are numbered in the order in which the structure lists them.", "The remaining notes are on the crystal's structure and ground state.", "The gap in r²SCAN is typically 20 to 30% too narrow, by our tests."], "caution": "Some of these results are doubtful; see the notes after them.", "values": {"energy_to_exchange_two_nearby_atoms_eV": -0.04}, "structure": {"cell": {"a": 11.437, "b": 3.125, "c": 5.41, "beta": 118.23}, "sites": [["Ga", "2a", 0, 0, 0], ["Al", "2a", 0.2479, 0, 0.5825], ["Al", "2a", 0.4992, 0, 0.4999], ["Al", "2a", 0.7503, 0, 0.0836], ["N", "2a", 0.1937, 0, 0.1936], ["N", "2a", 0.4357, 0, 0.7633], ["N", "2a", 0.6886, 0, 0.6899], ["N", "2a", 0.9389, 0, 0.2791]], "relaxed_in": "r²SCAN", "starting_structure": "an ordered model of a disordered alloy, made by putting other elements into a structure from the Materials Project or the Crystallography Open Database and relaxing it with the learned potential PET-OMat"}, "ground_state": {"method": "r²SCAN", "program": "dft", "energy_above_hull_meV_per_atom": 5, "magnetic_order": "none"}, "notes_on_the_results": {"notes": ["The cheapest pair is Al3–Ga (3.10 Å), whose exchange takes −0.04 eV. Since that is below zero, the crystal is lower with some atoms exchanged than in this order.", "The mean distance to the atoms that were nearest to each site goes from 1.90 to 1.95 Å with Ga on Al3's site (4 N) and from 1.94 to 1.89 Å with Al on Ga's site (4 N).", "The crystal's gap in r²SCAN is 4.10 eV, and the swap leaves no level deep in it, and no free electrons or holes.", "A learned potential (PET-OMat) gave DFT its first guesses, and found no other low minimum by pushing the atoms around this pair, leaving aside any in which it goes back. Also relaxed: Al1–Ga (3.09 Å), at the same energy; Al1–Ga (3.11 Å), at the same energy; Al2–Ga (3.12 Å), 0.02 eV higher."]}, "run_times": {"this_property": ["The learned potential PET-OMat, relaxations of a supercell with an antisite pair (96 atoms, 4 defect positions): 51 s on 16 vCPUs (AMD EPYC).", "r²SCAN relaxation in a fixed cell, 5 runs (96 atoms, 9 k-points, 4 steps): 23 to 43 s each on 16 vCPUs (AMD EPYC), summing to 2.5 min.", "r²SCAN single point, 12 runs (96 atoms): from 32 s to 87 s (both of those: 9 k-points, spin-polarised) on 16 vCPUs (AMD EPYC), summing to 9.4 min.", "r²SCAN single point, 2 runs (8 atoms): 8 s (108 k-points) and 12 s (240 k-points) on 4 vCPUs (AMD EPYC).", "Together these used 3.4 vCPU-hours.", "Its runs, timed or not, include those on the perfect crystal."]}}